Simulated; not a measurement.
{"formula": "Ba2MgB6O12", "space_group": "R-3", "property": "phonon spectrum", "method": {"name": "harmonic phonons by finite displacements in r²SCAN", "program": "The DFT code for the forces and phonopy 4.13 for the interpolation, with our own scripts for the force constants and sums", "known_error": "In our tests of r²SCAN on insulators without moments, the highest optical frequency at Γ, without any longitudinal shift, was typically 1.3% from the measured one (91 crystals) and the entropy at 298 K 1.2% (62), with nine in ten within about 6 and 4%, but one soft polar mode was 30% too low."}, "notes": ["The force constants are from frozen waves at 4 distinct wavevectors, on a superlattice that is at least 13 Å across.", "The LO–TO splitting is from Born charges and ε∞ found by perturbation theory with r²SCAN.", "The sums over the modes are given whether or not the crystal survives to each temperature, and leave out anharmonicity and thermal expansion.", "An instability between the calculated wavevectors could be missed, as could a weak one to a uniform strain.", "The Debye temperature is that of a Debye spectrum with the same mean frequency, and can lie far from the usual one, which rests on the sound waves.", "The dispersion's lines are in the reciprocal axes of the conventional cell, and run from Γ up to the wave that doubles the primitive cell. A point with * is interpolated, which is least sure for the lowest branches, and can make a real mode imaginary. At ζ = 0 the longitudinal modes have their shift for that direction.", "Wavevectors q are in the reciprocal axes of the conventional cell.", "The remaining notes are on the crystal's structure and ground state.", "The gap in r²SCAN is typically 20 to 30% too narrow, by our tests."], "structure": {"cell": {"a": 7.079, "c": 16.611}, "sites": [["Ba", "6c", 0, 0, 0.2114], ["Mg", "3a", 0, 0, 0], ["B", "18f", 0.0563, 0.2245, 0.5885], ["O", "18f", 0.005, 0.7674, 0.0794], ["O", "18f", 0.0534, 0.2153, 0.4113]], "relaxed_in": "r²SCAN", "starting_structure": "a measured one from the Crystallography Open Database"}, "values": {"has_imaginary_modes": false, "highest_frequency_cm-1": 1551, "optical_frequencies_at_gamma_cm-1": [97, 99, 99, 120, 120, 125, 136, 136, 145, 145, 165, 165, 166, 217, 221, 230, 230, 236, 246, 246, 295, 295, 321, 341, 411, 411, 411, 411, 492, 492, 499, 499, 600, 605, 648, 655, 683, 683, 702, 704, 704, 751, 786, 786, 966, 966, 974, 974, 1111, 1111, 1233, 1233, 1237, 1237, 1423, 1423, 1428, 1428, 1520, 1548], "frequencies_at_zone_boundary_cm-1": {"q = (0, 0, 3/2)": [50, 50, 74, 74, 92, 106, 117, 117, 124, 124, 144, 150, 150, 158, 174, 174, 205, 212, 212, 223, 238, 257, 257, 295, 295, 320, 382, 408, 408, 414, 414, 495, 495, 496, 496, 599, 605, 651, 653, 684, 684, 703, 703, 738, 767, 786, 787, 967, 967, 973, 973, 1110, 1112, 1214, 1214, 1259, 1259, 1415, 1415, 1438, 1438, 1537, 1542], "q = (1/2, 0, 1/2)": [53, 81, 82, 95, 100, 106, 115, 134, 134, 136, 150, 162, 166, 168, 189, 190, 197, 204, 211, 222, 248, 250, 265, 281, 294, 299, 343, 405, 411, 412, 425, 488, 491, 498, 502, 606, 610, 641, 646, 682, 687, 701, 704, 712, 749, 785, 786, 967, 971, 975, 979, 1111, 1111, 1230, 1237, 1242, 1292, 1419, 1428, 1446, 1505, 1524, 1548], "q = (0, 1/2, 1)": [74, 81, 86, 90, 94, 113, 114, 118, 136, 139, 157, 158, 166, 172, 179, 190, 196, 199, 220, 230, 236, 248, 268, 281, 297, 300, 339, 403, 411, 416, 418, 484, 495, 497, 501, 605, 611, 642, 645, 680, 689, 702, 706, 718, 751, 785, 786, 967, 972, 974, 977, 1110, 1111, 1212, 1246, 1267, 1276, 1420, 1424, 1450, 1479, 1531, 1544]}, "dispersion_cm-1": {"(ζ, 0, 0)": {"ζ = 0": [0, 0, 0, 97, 99, 99, 120, 125, 128, 136, 145, 145, 156, 165, 165, 166, 217, 221, 230, 230, 236, 246, 247, 295, 321, 327, 341, 411, 411, 411, 430, 492, 492, 499, 500, 600, 605, 648, 655, 683, 683, 702, 704, 704, 751, 786, 786, 966, 971, 974, 974, 1111, 1111, 1233, 1233, 1237, 1293, 1423, 1423, 1428, 1520, 1539, 1548], "ζ = 3/4*": [64, 72, 77, 88, 95, 102, 113, 121, 127, 140, 143, 155, 162, 163, 169, 175, 206, 212, 221, 222, 234, 254, 262, 289, 299, 308, 361, 407, 410, 415, 418, 491, 492, 494, 499, 602, 609, 646, 648, 682, 686, 703, 706, 725, 755, 785, 786, 966, 969, 974, 977, 1110, 1111, 1221, 1225, 1254, 1278, 1417, 1430, 1437, 1464, 1530, 1546], "ζ = 3/2": [74, 81, 86, 90, 94, 113, 114, 118, 136, 139, 157, 158, 166, 172, 179, 190, 196, 199, 220, 230, 236, 248, 268, 281, 297, 300, 339, 403, 411, 416, 418, 484, 495, 497, 501, 605, 611, 642, 645, 680, 689, 702, 706, 718, 751, 785, 786, 967, 972, 974, 977, 1110, 1111, 1212, 1246, 1267, 1276, 1420, 1424, 1450, 1479, 1531, 1544]}, "(ζ, ζ, 0)": {"ζ = 0": [0, 0, 0, 97, 99, 99, 120, 125, 128, 136, 145, 145, 156, 165, 165, 166, 217, 221, 230, 230, 236, 246, 247, 295, 321, 327, 341, 411, 411, 411, 430, 492, 492, 499, 500, 600, 605, 648, 655, 683, 683, 702, 704, 704, 751, 786, 786, 966, 971, 974, 974, 1111, 1111, 1233, 1233, 1237, 1293, 1423, 1423, 1428, 1520, 1539, 1548], "ζ = 1/3*": [60, 80, 87, 95, 99, 111, 116, 128, 138, 157, 160, 166, 168, 173, 175, 183, 191, 193, 214, 230, 233, 256, 263, 286, 293, 295, 338, 409, 412, 414, 417, 492, 493, 496, 497, 604, 611, 642, 644, 681, 687, 702, 707, 713, 749, 785, 786, 968, 971, 975, 978, 1110, 1111, 1220, 1241, 1263, 1282, 1421, 1423, 1448, 1498, 1525, 1547], "ζ = 1/2": [74, 81, 86, 90, 94, 113, 114, 118, 136, 139, 157, 158, 166, 172, 179, 190, 196, 199, 220, 230, 236, 248, 268, 281, 297, 300, 339, 403, 411, 416, 418, 484, 495, 497, 501, 605, 611, 642, 645, 680, 689, 702, 706, 718, 751, 785, 786, 967, 972, 974, 977, 1110, 1111, 1212, 1246, 1267, 1276, 1420, 1424, 1450, 1479, 1531, 1544]}, "(0, 0, ζ)": {"ζ = 0": [0, 0, 0, 97, 99, 99, 120, 120, 136, 136, 145, 145, 152, 165, 165, 166, 217, 224, 230, 230, 246, 246, 247, 295, 295, 321, 385, 411, 411, 411, 411, 492, 492, 499, 499, 600, 605, 648, 657, 683, 683, 704, 704, 751, 758, 786, 787, 966, 966, 974, 974, 1111, 1111, 1233, 1233, 1237, 1237, 1423, 1423, 1428, 1428, 1520, 1548], "ζ = 3/4*": [30, 30, 64, 90, 90, 97, 118, 118, 126, 126, 150, 150, 150, 162, 172, 172, 212, 217, 217, 225, 240, 254, 254, 295, 295, 320, 383, 408, 408, 414, 414, 493, 493, 498, 498, 599, 605, 649, 656, 684, 684, 704, 704, 742, 764, 786, 787, 966, 966, 973, 973, 1110, 1111, 1220, 1220, 1252, 1252, 1418, 1418, 1435, 1435, 1527, 1547], "ζ = 3/2": [50, 50, 74, 74, 92, 106, 117, 117, 124, 124, 144, 150, 150, 158, 174, 174, 205, 212, 212, 223, 238, 257, 257, 295, 295, 320, 382, 408, 408, 414, 414, 495, 495, 496, 496, 599, 605, 651, 653, 684, 684, 703, 703, 738, 767, 786, 787, 967, 967, 973, 973, 1110, 1112, 1214, 1214, 1259, 1259, 1415, 1415, 1438, 1438, 1537, 1542]}}, "density_of_states": {"bin_width_cm-1": 100, "percent_of_modes": [8, 18, 14, 3, 12, 0, 9, 10, 0, 6, 0, 3, 6, 0, 6, 4]}, "mean_frequency_cm-1": 583, "mean_frequency_by_element_cm-1": {"Ba": 100, "Mg": 298, "B": 910, "O": 524}, "debye_temperature_of_the_mean_frequency_K": 1119, "widest_gap_cm-1": 178, "branch_groups": [{"branches": 23, "range_cm-1": [0, 268], "kinetic_energy_percent": {"O": 61, "Ba": 26, "B": 10}}, {"branches": 3, "range_cm-1": [280, 327], "kinetic_energy_percent": {"Mg": 50, "O": 44}}, {"branches": 1, "range_cm-1": [337, 385], "kinetic_energy_percent": {"Mg": 74, "O": 22}}, {"branches": 4, "range_cm-1": [403, 430], "kinetic_energy_percent": {"O": 95}}, {"branches": 4, "range_cm-1": [485, 502], "kinetic_energy_percent": {"O": 78, "B": 21}}, {"branches": 2, "range_cm-1": [599, 611], "kinetic_energy_percent": {"O": 67, "B": 33}}, {"branches": 2, "range_cm-1": [641, 657], "kinetic_energy_percent": {"O": 73, "B": 26}}, {"branches": 2, "range_cm-1": [680, 689], "kinetic_energy_percent": {"B": 85, "O": 15}}, {"branches": 4, "range_cm-1": [701, 767], "kinetic_energy_percent": {"B": 77, "O": 23}}, {"branches": 2, "range_cm-1": [785, 787], "kinetic_energy_percent": {"O": 99}}, {"branches": 4, "range_cm-1": [965, 979], "kinetic_energy_percent": {"O": 86, "B": 14}}, {"branches": 2, "range_cm-1": [1110, 1112], "kinetic_energy_percent": {"B": 51, "O": 49}}, {"branches": 4, "range_cm-1": [1212, 1293], "kinetic_energy_percent": {"B": 66, "O": 34}}, {"branches": 6, "range_cm-1": [1415, 1551], "kinetic_energy_percent": {"B": 72, "O": 28}}], "zero_point_energy_meV_per_atom": 108.5, "vibrational_free_energy_meV_per_atom": {"50 K": 108, "100 K": 107, "200 K": 99, "298 K": 85, "600 K": 15, "1000 K": -127}, "vibrational_entropy_J_per_K_mol_atoms": {"50 K": 1.2, "100 K": 4.4, "200 K": 10.7, "298 K": 15.9, "600 K": 28.3, "1000 K": 39.4}, "isochoric_heat_capacity_J_per_K_mol_atoms": {"50 K": 2.7, "100 K": 6.6, "200 K": 11.5, "298 K": 14.8, "600 K": 20.3, "1000 K": 22.9}, "isochoric_specific_heat_at_298_K_J_per_g_K": 0.559, "mean_on_site_force_constant_N_per_m": {"Ba": 98, "Mg": 140, "B": 655, "O": 397}, "rms_displacement_along_one_axis_at_298_K_Å": {"Ba": 0.091, "Mg": 0.086, "B": 0.088, "O": 0.103}, "rms_displacement_along_one_axis_at_0_K_Å": {"Ba": 0.037, "Mg": 0.052, "B": 0.055, "O": 0.06}, "rms_displacement_by_axis_at_298_K_Å": {"Ba": {"c": 0.099, "perpendicular to c": 0.086}, "Mg": {"c": 0.094, "perpendicular to c": 0.082}, "B": {"c": 0.105, "perpendicular to c": 0.078}, "O": {"c": 0.136, "perpendicular to c": 0.081}}}, "ground_state": {"method": "r²SCAN", "program": "dft", "energy_above_hull_meV_per_atom": 0, "magnetic_order": "none"}, "notes_on_the_results": {"notes": ["The optical frequencies at Γ are without the shift of the longitudinal modes, which takes none above the highest.", "The zone's boundary is listed only where a wave doubles the cell. The softest mode there has 72% of its kinetic energy on Ba and 21% on O, and moves the atoms mostly perpendicular to c. Ba moves furthest."]}, "run_times": {"this_property": ["r²SCAN single point (21 atoms, 4×4×4 k-mesh): 12 s on 4 vCPUs (AMD EPYC).", "r²SCAN single point, 101 runs: from 7 s (21 atoms, 4×4×4 k-mesh) to 22 s (42 atoms, 32 k-points) on 16 vCPUs (AMD EPYC), summing to 25 min.", "r²SCAN DFPT permittivity and Born charges with their ground state (21 atoms, 50 k-points, further k-points of its own for the field's response): 9 s on 16 vCPUs (AMD EPYC).", "phonopy, phonon spectrum and thermal properties from given force constants (21 atoms): 6 s on 4 vCPUs (AMD EPYC).", "phonopy, phonon density of states from given force constants (21 atoms): 3 s on 4 vCPUs (AMD EPYC).", "phonopy, phonon dispersion from given force constants (21 atoms): 2 s on 4 vCPUs (AMD EPYC).", "Together these used 6.8 vCPU-hours."]}}